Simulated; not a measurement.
{"material": "amorphous Hf₄₄Y₃₁Al₂₅ oxide", "nominal_atomic_percent": {"Al": 9.19, "Hf": 16.18, "O": 63.24, "Y": 11.4}, "how_its_cells_were_made": "The learned potential PET-MAD-S 1.6 cooled 6 melts of about 99 atoms (starting temperature 4300 to 4500 K) at 95 to 300 K/ps, with its pressure corrected to DFT's, to 45% of their starting temperature, and then to 300 K in a few ps. VASP, in r²SCAN+rVV10 without spin, then relaxed each glass's atoms and volume at 0 K. Springs kept the hot anions from pairing. So fast a quench leaves more disorder than a real glass has, and the composition may really crystallise or unmix.", "cell": "Number 6 of 6. One cell's values scatter about the glass's.", "atoms_in_the_cell": {"Al": 9, "Hf": 16, "O": 62, "Y": 11}, "structure": {"method": "A learned potential's quench, last relaxed in r²SCAN+rVV10 by our DFT code.", "cubic_cell_side_angstrom": 10.731, "positions_angstrom": {"Al": [[3.02, 7.93, 7.81], [9.95, 3.57, 7.6], [4.05, 3.29, 6.03], [0.81, 1.31, 6.13], [8.52, 0.29, 6.68], [9.09, 8.23, 5.07], [1.02, 5.82, 8.99], [9.38, 8.33, 1.95], [1.66, 3.68, 6.65]], "Hf": [[0.5, 9.47, 7.79], [6.54, 10.69, 2.12], [2.75, 3.76, 0.68], [4.21, 8.7, 4.65], [1.07, 9.19, 0.49], [8.35, 9.69, 9.99], [6.02, 4.76, 0.78], [0.91, 1.82, 9.76], [8.71, 5.39, 3.87], [6.61, 7.38, 2.65], [9.96, 0.57, 2.43], [1.15, 9.68, 4.28], [6.49, 9.08, 7.47], [6.89, 3.11, 7.18], [6.04, 5.83, 5.47], [4.34, 5.21, 8.78]], "O": [[8.09, 1.08, 2.86], [6.79, 5.17, 2.75], [8.74, 6.71, 2.26], [7.79, 1.74, 6.07], [6.09, 5.65, 9.71], [8.19, 4.74, 0.2], [5.75, 9.16, 3.29], [4.89, 6.84, 3.99], [3.22, 4.3, 7.27], [9.73, 9.81, 0.94], [6.66, 7.16, 6.98], [4.98, 4.02, 4.77], [4.49, 3.69, 10.13], [0.65, 10.52, 9.72], [2.54, 2.36, 5.59], [1.66, 1.87, 7.86], [7.52, 7.16, 4.53], [2.52, 9.5, 8.33], [4.2, 4.78, 1.7], [8.07, 9.42, 6.0], [9.81, 4.06, 2.94], [2.11, 7.88, 3.9], [9.74, 8.69, 8.88], [1.6, 5.09, 2.03], [1.74, 4.76, 5.14], [0.18, 7.6, 1.26], [5.04, 9.68, 6.17], [2.84, 1.7, 10.65], [5.31, 1.18, 3.15], [0.01, 2.92, 6.11], [4.99, 2.14, 7.0], [2.56, 5.53, 9.85], [1.74, 10.48, 6.1], [9.88, 6.53, 4.98], [1.22, 10.29, 2.15], [0.03, 8.68, 5.85], [10.21, 6.09, 9.71], [0.88, 3.7, 10.57], [1.36, 7.27, 7.94], [7.59, 8.84, 1.52], [4.93, 10.58, 0.85], [7.0, 8.34, 9.47], [3.35, 7.58, 6.16], [10.29, 1.71, 0.91], [5.66, 4.78, 7.18], [6.4, 2.82, 1.18], [9.75, 9.14, 3.53], [0.6, 4.7, 7.7], [4.3, 7.29, 8.73], [7.8, 10.56, 8.24], [6.91, 2.55, 9.03], [2.88, 8.43, 0.73], [0.33, 0.99, 4.18], [5.11, 10.3, 8.75], [8.45, 4.43, 7.67], [2.53, 2.6, 2.35], [5.33, 7.03, 1.17], [9.85, 2.43, 8.93], [7.38, 0.51, 0.18], [10.23, 0.35, 6.97], [3.13, 10.23, 4.0], [7.51, 4.41, 5.17]], "Y": [[3.34, 0.68, 2.17], [6.47, 2.93, 3.52], [8.08, 6.15, 9.01], [8.4, 2.57, 10.67], [4.84, 8.64, 10.39], [3.61, 0.41, 7.18], [10.34, 5.36, 1.01], [3.15, 6.62, 2.2], [1.09, 3.4, 3.68], [5.3, 1.49, 10.03], [1.26, 6.69, 5.68]]}}, "density": {"method": "The volume that VASP's r²SCAN+rVV10 gave after the learned potential's quench.", "known_error": "It was 4% from the measured density (root mean square) in 45 oxide glasses and dense films.", "g_per_cm3": 6.81}, "thermal_conductivity": {"method": "Calculated by the harmonic theory of Allen and Feldman, in r²SCAN+rVV10 without spin, by our plane-wave PAW DFT code. That relaxed the cell's atoms again at its volume, to 0.003 eV/Å, and found its force constants by perturbation theory, at 500 eV and Γ. They were interpolated to 4×4×4 wavevectors, with the long-ranged forces of the Born charges. A mode's diffusivity sums its couplings to the others by the heat flux, and we gave that sum's delta function a Gaussian's standard deviation of 1.2 meV, which is four spacings of the lower half of the modes. The modes have Bose–Einstein statistics, and the structure is frozen at every temperature. Anharmonicity, the long free paths of sound waves, any electrons' heat and a film's interfaces are left out.", "known_error": "It usually reads low, and it failed its check on films. For about 55 bulk oxide glasses at room temperature, it gave a median 0.8 of the measured value, and 0.65 to 1.1 for eight in ten. About a quarter of those were measured as diffusivities, which we multiplied by our own heat capacities. For 19 oxide and nitride films the median was 0.8 too, but that range was 0.5 to 1.6, and it predicted the changes between one laboratory's films no better than assuming none. In–Zn and In–Ga–Zn oxides read 0.45 to 0.75, and no oxide of Hf or Zr could be checked. Other temperatures are nearly unchecked, and the cold values can be much lower still, as Si₃N₄'s was at 100 K.", "at_300_k_w_per_m_k": 0.833, "along_x_y_and_z_at_300_k_w_per_m_k": [0.892, 0.835, 0.772], "by_temperature_w_per_m_k": {"100 K": 0.403, "150 K": 0.562, "200 K": 0.683, "250 K": 0.77, "300 K": 0.833, "400 K": 0.911, "500 K": 0.954, "600 K": 0.98}}, "dielectric_response": {"method": "Perturbation theory in r²SCAN+rVV10 by our DFT code, on a shifted 2×2×2 mesh, with the ions' part from the harmonic modes at Γ. One soft mode can dominate that part in a cell.", "known_error": "These weren't themselves checked against measurements. In 356 oxide cells both constants were a median 2% above those of a method in VASP, whose static constant erred by about 25% against measured oxides. That one was 1.6 to 1.8 times too high for five of nine films with much La or Zr, and only 0.4 to 0.6 of the four highest measured constants, those of Nb₂O₅, SrTa₂O₆, LaLuO₃ and a bismuth borate.", "electronic_dielectric_constant": 3.85, "static_dielectric_constant": 16.6, "mean_born_charges_e": {"Al": 2.86, "Hf": 4.68, "O": -2.31, "Y": 3.85}}, "notes_on_the_results": {"remarks": ["1 of the 6 melts showed Bragg peaks at first, and ended amorphous only when cooled again, faster."]}, "run_times": ["r²SCAN+rVV10 relaxation, perturbation theory with a field and Allen–Feldman sums in our DFT code (98 atoms): 554 s on 16 vCPUs (AMD EPYC)."]}